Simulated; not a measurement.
{"formula": "Sc3Ru2Rh", "space_group": "P4/mmm", "property": "electric field gradients and quadrupole couplings", "method": {"name": "r²SCAN", "program": "dft", "known_error": "In our tests on 74 crystals, 83 quadrupole couplings of various elements lay typically 10% from the measured ones, and within 25% four times in five, though small ones can be far off."}, "notes": ["The gradients are for atoms at rest. Vzz is the tensor's principal value of largest size. A coupling is the size of eQVzz/h, for the isotope's tabulated quadrupole moment Q (Stone, IAEA, INDC(NDS)-0833, 2021). A site's number counts its element's sites in the structure's order."], "caution": "Some of these results are doubtful; see the notes after them.", "structure": {"cell": {"a": 3.199, "c": 9.585}, "sites": [["Sc", "1a", 0, 0, 0], ["Sc", "2g", 0, 0, 0.3294], ["Ru", "2h", 0.5, 0.5, 0.1677], ["Rh", "1d", 0.5, 0.5, 0.5]], "relaxed_in": "r²SCAN", "starting_structure": "a calculated one from the Open Quantum Materials Database"}, "values": {"sites": {"Sc1": {"Vzz_1e21_V_per_m2": -0.03}, "Sc2": {"Vzz_1e21_V_per_m2": 0.07, "asymmetry": 0.0, "Vzz_axis": "along c", "isotope": "45Sc", "quadrupole_coupling_size_MHz": 0.35, "highest_NQR_line_MHz": 0.075}, "Ru": {"Vzz_1e21_V_per_m2": 1.16, "asymmetry": 0.0, "isotope": "101Ru", "quadrupole_coupling_size_MHz": 12.9, "highest_NQR_line_MHz": 3.86}, "Rh": {"Vzz_1e21_V_per_m2": -2.08, "asymmetry": 0.0}}}, "ground_state": {"method": "r²SCAN", "program": "dft", "energy_above_hull_meV_per_atom": 1, "magnetic_order": "none"}, "notes_on_the_results": {"notes": ["At Sc2, a coarser mesh of k-points changes the gradient by 29%.", "At Ru and Rh, a coarser mesh of k-points may change the gradient by up to a quarter, or by 0.04 × 10²¹ V/m² where it is small.", "At Sc1 the asymmetry comes out as 0.00, with Vzz along c, and 45Sc's coupling and highest NQR line as 0.161 and 0.035 MHz. Only Vzz is given as a value, and it shows only that the gradient is near zero, since in a metal so small a one may be mostly the k-mesh's noise."]}, "run_times": {"this_property": ["r²SCAN single point with electric field gradients (6 atoms, 3,888 k-points): 11 s on 16 vCPUs (AMD EPYC).", "r²SCAN single point with electric field gradients (6 atoms, 1,960 k-points): 20 s on 4 vCPUs (AMD EPYC).", "Together these used 4.3 vCPU-minutes."]}}